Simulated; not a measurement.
{"material": "Mg3Ir", "space_group": "P6_3cm (185)", "method": "Plane-wave PAW DFT in our DFT code, on a perfect, fully ordered crystal, which may really be disordered, or stable only at another pressure or temperature. The main method, r²SCAN, relaxed it at 0 K within its space group, and searched its primitive cell for a lower electronic or magnetic state. Its Fermi surface is in r²SCAN, PBEsol, LAK (the meta-GGA of Lebeda, Aschebrock and Kümmel), HSE06 and r²SCAN with spin–orbit coupling, all from that structure and any moments, with no further search. Spin–orbit coupling is left out unless it's named. The interpolated bands were cut into sheets at a row of energies, for a thermal mean at 295 K, and Chambers's formula was summed over the electrons' semiclassical orbits on them, without magnetic breakdown. Except in any section on phonons, the scattering isn't calculated. Every state is assumed to have either the same mean free path λ or the same relaxation time, whose size then cancels from the weak-field Hall coefficient. In r²SCAN, PBEsol, LAK, HSE06 and r²SCAN with spin–orbit coupling the sheets are the program's coarser ones, since the run with the usual ones failed. The Hall tensors for assumed scattering in r²SCAN, PBEsol, LAK and HSE06, at 295 K, and any bands' parts of them, come instead from further runs, in which our own code summed the weak-field limit of Chambers's formula over the sheets' triangles, with no orbits. Those sheets were cut at the usual accuracy. In PBEsol and HSE06 that sum took a denser row of energies, since its terms change sharply with energy.", "definitions": "The Hall tensor R is that of E = (R B) × J, and is negative for electrons. Its mean is a third of its trace. The Hall density is 1/|eR|, from that mean, and counts the carriers only for a single round pocket. ρλ is the resistivity times an equal path, and its mean is that of the mean conductivity. The Hall mobility is the size of the mean R over the mean resistivity, so in an anisotropic metal it mixes directions. It's left out where the anisotropy is extreme, or puts it above the mobility for every choice of axes. The ballistic conductance is per area of the named plane. x lies along a, y in the plane of a and b, and z at right angles to both.", "tests": "Our tests, as shares of a Hall tensor's largest component (or of 0.5e-10 m³/C, if that is more), for assumed scattering: in the main method, finer meshes and sheets moved about 4,000 metals' tensors at 0 K by a median 0.3%, about one in 100 by over 10%, and the worst by 56%. Our own sum over the triangles stands in for the orbits where the usual sheets failed, where ρλ differs over tenfold between directions, or where the tensors at 0 and 295 K lie very far apart. In PBEsol, VASP with BoltzTraP2 repeated 131 cells of up to 8 atoms within a median 2.5% for equal paths and 5% for equal times, though a tenth were over about 20% off, and the worst 73%. The finer settings moved the mean transverse magnetoresistance at 100 T nm by a median 0.3% of itself and up to 20%, where it's over 0.001%. HSE06's k-mesh is twice as coarse as the others', and neither it nor the phonons' meshes were tested.", "lab_check": "Our Hall coefficients missed their lab check, which was fixed beforehand for equal paths. In 15 nonmagnetic compounds at room temperature, two of them silicides and none an aluminide, the main method's differed from the measured ones by a median 59%, with one sign wrong, and 5 of 14 elements' signs were wrong too. For equal times the compounds' differed by 57%, with no sign wrong. With the phonons' own scattering they differed by 39%, with no sign wrong, in the 14 that gave a value. Most of the measurements are of films or were read off figures, and three doubtful ones were left out. Other studies of three of our worst misses, which we looked for only afterwards, differ from those used by up to tenfold and lie nearer to ours, so these figures may overstate our errors up to twofold.", "series": ["The Ir–Mg system: Hall coefficients", "Crystals in P6_3cm with 2+4+6+6 Mg and 6 X in the primitive cell: Hall coefficients"], "doubts": ["Some of these results are doubtful; see the notes after them."], "with_the_phonons'_scattering": "Its phonons weren't calculated, so its stability is unchecked too.", "Hall_coefficient_at_295_K_for_assumed_scattering_1e-10_m3_C": {"r²SCAN": {"equal_mean_free_paths": {"field along a": -0.154, "field along c": -0.028, "mean": -0.112}, "equal_relaxation_times": {"field along a": 0.342, "field along c": 3.78, "mean": 1.49}}, "PBEsol": {"equal_mean_free_paths": {"field along a": 0.179, "field along c": -0.209, "mean": 0.05}, "equal_relaxation_times": {"field along a": 0.858, "field along c": 3.68, "mean": 1.8}}, "LAK": {"equal_mean_free_paths": {"field along a": 0.06, "field along c": 0.097, "mean": 0.072}, "equal_relaxation_times": {"field along a": 0.447, "field along c": 3.92, "mean": 1.6}}, "HSE06": {"equal_mean_free_paths": {"field along a": -0.203, "field along c": -0.19, "mean": -0.199}, "equal_relaxation_times": {"field along a": 0.221, "field along c": 3.39, "mean": 1.28}}, "r²SCAN with spin–orbit coupling": {"equal_mean_free_paths": {"field along a": -0.112, "field along c": 1.14, "mean": 0.306}, "equal_relaxation_times": {"field along a": 0.532, "field along c": 4.96, "mean": 2.01}}}, "its_mean_for_equal_paths": {"sign": "The methods disagree on its sign.", "range_across_methods_1e-10_m3_C": 0.505, "as_percent_of_their_mean_size": 340.0, "equal_times_give_the_opposite_sign_in": ["r²SCAN", "HSE06"]}, "from_that_mean": {"LAK": {"sign": "as of holes", "Hall_density_1e22_per_cm3": 86.4, "Hall_density_per_atom": 15.8, "Hall_mobility_for_each_nm_of_path_cm2_V_s": 0.0422}, "r²SCAN with spin–orbit coupling": {"sign": "as of holes", "Hall_density_1e22_per_cm3": 20.4, "Hall_density_per_atom": 3.73, "Hall_mobility_for_each_nm_of_path_cm2_V_s": 0.168}}, "by_band_in_r²SCAN_for_equal_paths": {"about": "The bands near the Fermi level, upwards in energy, but for those with next to no part. Two that a screw axis sticks together on a face of the zone count as one.", "bands": [{"percent_of_the_conductivity": 10.5, "part_of_the_mean_Hall_coefficient_1e-10_m3_C": 3.06}, {"percent_of_the_conductivity": 86.7, "part_of_the_mean_Hall_coefficient_1e-10_m3_C": -2.41}, {"percent_of_the_conductivity": 2.7, "part_of_the_mean_Hall_coefficient_1e-10_m3_C": -0.688}, {"percent_of_the_conductivity": 0.1, "part_of_the_mean_Hall_coefficient_1e-10_m3_C": -0.068}]}, "magnetoresistance": {"about": "The rise of the resistivity in a field, in % and to no finer than 0.001, for equal paths. It depends only on the field times the path. A mean is over fields and currents along x, y and z. These values have no lab check.", "transverse_mean": {"r²SCAN": {"100 T nm": 8.4, "1000 T nm": 110.0}, "PBEsol": {"100 T nm": 8.4, "1000 T nm": 110.0}, "LAK": {"100 T nm": 8.5, "1000 T nm": 110.0}, "HSE06": {"100 T nm": 8.5, "1000 T nm": 110.0}, "r²SCAN with spin–orbit coupling": {"100 T nm": 8.4, "1000 T nm": 100.0}}, "longitudinal_mean": {"r²SCAN": {"100 T nm": 3.3, "1000 T nm": 33.0}, "PBEsol": {"100 T nm": 3.3, "1000 T nm": 33.0}, "LAK": {"100 T nm": 3.3, "1000 T nm": 33.0}, "HSE06": {"100 T nm": 3.3, "1000 T nm": 33.0}, "r²SCAN with spin–orbit coupling": {"100 T nm": 3.1, "1000 T nm": 31.0}}, "in_r²SCAN_at_100_T_nm": {"field along x": {"current along x": 3.8, "current along y": 6.6, "current along z": 10.0}, "field along y": {"current along x": 6.6, "current along y": 3.7, "current along z": 9.9}, "field along z": {"current along x": 8.6, "current along y": 8.6, "current along z": 2.4}}}, "Fermi_surface": {"r²SCAN": {"rho_lambda_1e-16_ohm_m2": {"along a": 17.6, "along c": 16.1, "mean": 17.1}, "mean_speed_1e5_m_s": 7.03, "ballistic_conductance_1e15_S_m2": {"(0001)": 0.418, "(10-10)": 0.409, "(11-20)": 0.412, "(10-11)": 0.454}}, "PBEsol": {"rho_lambda_1e-16_ohm_m2": {"along a": 17.3, "along c": 15.7, "mean": 16.7}, "mean_speed_1e5_m_s": 6.73, "ballistic_conductance_1e15_S_m2": {"(0001)": 0.429, "(10-10)": 0.417, "(11-20)": 0.421, "(10-11)": 0.465}}, "LAK": {"rho_lambda_1e-16_ohm_m2": {"along a": 17.7, "along c": 16.1, "mean": 17.1}, "mean_speed_1e5_m_s": 7.1, "ballistic_conductance_1e15_S_m2": {"(0001)": 0.417, "(10-10)": 0.407, "(11-20)": 0.411, "(10-11)": 0.452}}, "HSE06": {"rho_lambda_1e-16_ohm_m2": {"along a": 16.8, "along c": 15.6, "mean": 16.4}, "mean_speed_1e5_m_s": 8.11, "ballistic_conductance_1e15_S_m2": {"(0001)": 0.434, "(10-10)": 0.426, "(11-20)": 0.43, "(10-11)": 0.473}}, "r²SCAN with spin–orbit coupling": {"rho_lambda_1e-16_ohm_m2": {"along a": 18.3, "along c": 18.1, "mean": 18.2}, "mean_speed_1e5_m_s": 6.43, "ballistic_conductance_1e15_S_m2": {"(0001)": 0.378, "(10-10)": 0.392, "(11-20)": 0.394, "(10-11)": 0.423}}}, "at_0_K": {"Hall_coefficient_1e-10_m3_C": {"r²SCAN": {"equal_mean_free_paths": {"field along a": -1.55, "field along c": -0.371, "mean": -1.16}, "equal_relaxation_times": {"field along a": -0.09, "field along c": 3.85, "mean": 1.22}}}, "largest_change_of_a_component_with_finer_meshes_and_sheets_in_r²SCAN": {"equal_mean_free_paths": {"1e-10_m3_C": 0.018, "percent_of_the_largest_component": 1.2}, "equal_relaxation_times": {"1e-10_m3_C": 0.038, "percent_of_the_largest_component": 1.0}}}, "copper_calculated_likewise": {"Hall_coefficient_at_295_K_1e-10_m3_C": {"with_the_phonons'_scattering": {"r²SCAN": -0.399, "PBEsol": -0.389, "RPBE": -0.477}, "equal_mean_free_paths": {"r²SCAN": -0.357, "PBEsol": -0.358, "LAK": -0.35, "HSE06": -0.375}, "equal_relaxation_times": {"r²SCAN": -0.452, "PBEsol": -0.453, "LAK": -0.444, "HSE06": -0.472}}, "transverse_magnetoresistance_at_100_T_nm_percent": {"r²SCAN": 0.027, "PBEsol": 0.027, "LAK": 0.027, "HSE06": 0.028}}, "structure_in_r²SCAN": {"conventional_cell": {"lengths_A": [7.8594, 7.8594, 8.1937], "angles_deg": [90.0, 90.0, 120.0]}, "primitive_vectors_A": [[7.8594, 0.0, 0.0], [-3.9297, 6.8064, 0.0], [0.0, 0.0, 8.1937]], "fractional_sites": [["Mg", 0.0, 0.0, 0.9998], ["Mg", 0.0, 0.0, 0.4998], ["Mg", 0.3333, 0.6667, 0.1097], ["Mg", 0.6667, 0.3333, 0.6097], ["Mg", 0.3333, 0.6667, 0.6097], ["Mg", 0.6667, 0.3333, 0.1097], ["Mg", 0.2871, 0.0, 0.2367], ["Mg", 0.0, 0.2871, 0.2367], ["Mg", 0.7129, 0.7129, 0.2367], ["Mg", 0.7129, 0.0, 0.7367], ["Mg", 0.0, 0.7129, 0.7367], ["Mg", 0.2871, 0.2871, 0.7367], ["Mg", 0.3716, 0.0, 0.8961], ["Mg", 0.0, 0.3716, 0.8961], ["Mg", 0.6284, 0.6284, 0.8961], ["Mg", 0.6284, 0.0, 0.3961], ["Mg", 0.0, 0.6284, 0.3961], ["Mg", 0.3716, 0.3716, 0.3961], ["Ir", 0.3282, 0.0, 0.5669], ["Ir", 0.0, 0.3282, 0.5669], ["Ir", 0.6718, 0.6718, 0.5669], ["Ir", 0.6718, 0.0, 0.0669], ["Ir", 0.0, 0.6718, 0.0669], ["Ir", 0.3282, 0.3282, 0.0669]]}, "notes_on_the_results": {"doubts": ["In HSE06 the program warned of a possible lower state, with a gap or unpaired spins, though true metals can get that warning too. None was searched for.", "The mean Hall coefficient's sign depends on the scattering: r²SCAN's for equal paths is the opposite of that for equal times, and so may be wrong.", "In r²SCAN its bands' parts of the mean Hall coefficient for equal paths nearly cancel, so unequal scattering could change even its sign.", "In r²SCAN with spin–orbit coupling the run for a better Hall tensor at 295 K gave no value, so it's that of the program's orbits, and may be 10% off or much more.", "In r²SCAN and LAK the Hall tensor's terms change sharply with energy, which our row of energies may not resolve, so at 295 K it may be 10% off or more."]}, "run_times": ["relaxation of the crystal in our DFT code, with no result as it ran out of memory: 857 s on 32 vCPUs (AMD EPYC 9755).", "r²SCAN relaxation of the crystal, with a search for lower electronic states, in our DFT code (24 atoms): 37 s on one H100.", "r²SCAN Fermi sheets at 295 K, with their orbits in a magnetic field, in our DFT code, in which at least one calculation stopped for want of memory, 2 runs: 125 to 156 s each on 16 vCPUs (Intel Xeon).", "r²SCAN Fermi sheets at 295 K, with their orbits in a magnetic field, in our DFT code (24 atoms): 287 s on 32 vCPUs (Intel Xeon).", "r²SCAN Fermi sheets at 0 K, with their orbits in a magnetic field, in our DFT code, 2 runs (24 atoms): 242 to 310 s each on 16 vCPUs (Intel Xeon).", "PBEsol Fermi sheets at 295 K, with their orbits in a magnetic field, in our DFT code, in which at least one calculation stopped for want of memory, 2 runs: 66 to 74 s each on 16 vCPUs (AMD EPYC).", "PBEsol Fermi sheets at 295 K, with their orbits in a magnetic field, in our DFT code (24 atoms): 197 s on 32 vCPUs (AMD EPYC).", "LAK Fermi sheets at 295 K, with their orbits in a magnetic field, in our DFT code, in which at least one calculation stopped for want of memory, 2 runs: 92 to 138 s each on 16 vCPUs (AMD EPYC, Intel Xeon).", "LAK Fermi sheets at 295 K, with their orbits in a magnetic field, in our DFT code (24 atoms): 264 s on 32 vCPUs (Intel Xeon).", "HSE06 Fermi sheets at 295 K, with their orbits in a magnetic field, in our DFT code, in which at least one calculation stopped for want of memory, 2 runs: 142 to 210 s each on 16 vCPUs (AMD EPYC, Intel Xeon).", "HSE06 Fermi sheets at 295 K, with their orbits in a magnetic field, in our DFT code (24 atoms): 207 s on 32 vCPUs (Intel Xeon).", "r²SCAN with spin–orbit coupling Fermi sheets at 295 K, with their orbits in a magnetic field, in our DFT code, in which at least one calculation stopped for want of memory, 2 runs: 307 to 432 s each on 16 vCPUs (AMD EPYC, Intel Xeon).", "r²SCAN with spin–orbit coupling Fermi sheets at 295 K, with their orbits in a magnetic field, in our DFT code, in which at least one calculation stopped for want of memory: 570 s on 32 vCPUs (AMD EPYC 9755).", "r²SCAN with spin–orbit coupling Fermi sheets at 295 K, with their orbits in a magnetic field, in our DFT code (24 atoms): 1,426 s on 32 vCPUs (Intel Xeon).", "r²SCAN Fermi sheets at 295 K, for the sum over their triangles, in our DFT code, in which at least one calculation stopped for want of memory: 92 s on 16 vCPUs (AMD EPYC).", "r²SCAN Fermi sheets at 295 K, for the sum over their triangles, in our DFT code (24 atoms): 3,433 s on 32 vCPUs (Intel Xeon).", "PBEsol Fermi sheets at 295 K, for the sum over their triangles, in our DFT code, in which at least one calculation stopped for want of memory, 2 runs: 117 to 125 s each on 16 vCPUs (AMD EPYC).", "PBEsol Fermi sheets at 295 K, for the sum over their triangles, in our DFT code, 2 runs (24 atoms): 4,747 to 6,032 s each on 32 vCPUs (Intel Xeon).", "LAK Fermi sheets at 295 K, for the sum over their triangles, in our DFT code, in which at least one calculation stopped for want of memory: 130 s on 16 vCPUs (Intel Xeon).", "LAK Fermi sheets at 295 K, for the sum over their triangles, in our DFT code (24 atoms): 2,151 s on 32 vCPUs (Intel Xeon).", "HSE06 Fermi sheets at 295 K, for the sum over their triangles, in our DFT code, in which at least one calculation stopped for want of memory, 2 runs: 253 to 505 s each on 16 vCPUs (AMD EPYC, Intel Xeon).", "HSE06 Fermi sheets at 295 K, for the sum over their triangles, in our DFT code, 2 runs (24 atoms): 5,551 to 7,540 s each on 32 vCPUs (AMD EPYC, Intel Xeon).", "r²SCAN with spin–orbit coupling Fermi sheets at 295 K, for the sum over their triangles, in our DFT code, in which at least one calculation stopped for want of memory: 383 s on 16 vCPUs (Intel Xeon).", "r²SCAN with spin–orbit coupling Fermi sheets at 295 K, for the sum over their triangles, in our DFT code, in which at least one calculation stopped for want of memory, 2 runs: 264 to 807 s each on 32 vCPUs (AMD EPYC)."]}